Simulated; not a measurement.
{"formula": "La2Cu2Au", "space_group": "C2/m", "property": "Bader charges", "method": {"name": "r²SCAN, with Bader's analysis of the density", "program": "our DFT code", "known_error": "In our tests on over 100 crystals, our DFT code's and VASP's mean charges of an element differed by 0.01 e in the median, and by about 0.3 e at most, in perchlorates, where our DFT code's match a calculation with all the electrons."}, "notes": ["Sites are numbered by element in the order of the structure's list, and are given only where an element's atoms differ by 0.05 e or more.", "A Bader charge is not an oxidation state: in a salt it's usually smaller, and in an alloy it also counts how the atoms share the space.", "Our own script averages the atoms' charges, and gives any maximum of the density on a bond between two like atoms of a non-metal or metalloid to those atoms.", "Electrons between the atoms, as in an electride, count as an atom's unless the density has a maximum there.", "The values leave out spin–orbit coupling."], "structure": {"cell": {"a": 10.654, "b": 4.405, "c": 11.397, "beta": 117.1}, "sites": [["La", "4i", 0.0456, 0, 0.3583], ["La", "4i", 0.1977, 0, 0.111], ["Cu", "4i", 0.3743, 0, 0.427], ["Cu", "4i", 0.4864, 0, 0.1051], ["Au", "4i", 0.2665, 0, 0.6758]], "relaxed_in": "r²SCAN", "starting_structure": "a calculated one from the Alexandria database"}, "values": {"mean_charges_e": {"La": 1.38, "Cu": -0.74, "Au": -1.28}, "charges_of_unlike_sites_e": {"La1": 1.48, "La2": 1.28, "Cu1": -0.48, "Cu2": -1.0}, "mean_basin_volumes_Å3": {"La": 24.5, "Cu": 21.5, "Au": 27.1}}, "ground_state": {"method": "r²SCAN", "program": "our DFT code", "energy_above_hull_meV_per_atom": 64, "magnetic_order": "none"}, "run_times": {"this_property": ["Our DFT code, r²SCAN single point with Bader charges (10 atoms, 450 k-points): 27 s on 16 vCPUs (AMD EPYC)."]}}